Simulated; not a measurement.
{"formula": "RbLaZnTe3", "space_group": "Cmcm", "property": "Bader charges", "method": {"name": "r²SCAN+rVV10, with Bader's analysis of the density", "program": "our DFT code", "known_error": "In our tests on over 100 crystals, our DFT code's and VASP's mean charges of an element differed by 0.01 e in the median, and by about 0.3 e at most, in perchlorates, where our DFT code's match a calculation with all the electrons."}, "notes": ["A Bader charge is not an oxidation state: in a salt it's usually smaller, and in an alloy it also counts how the atoms share the space.", "Our own script averages the atoms' charges, and gives any maximum of the density on a bond between two like atoms of a non-metal or metalloid to those atoms.", "The values leave out spin–orbit coupling.", "The remaining notes are on the crystal's structure and ground state.", "The gap in r²SCAN+rVV10 is typically 20 to 30% too narrow, by our tests.", "With spin–orbit coupling a gap in r²SCAN+rVV10 is usually too narrow, so it needn't be nearer the real one than the gap without."], "structure": {"cell": {"a": 4.533, "b": 15.812, "c": 12.129}, "sites": [["Rb", "4c", 0, 0.2549, 0.25], ["La", "4a", 0, 0, 0], ["Zn", "4c", 0, 0.54, 0.25], ["Te", "4c", 0, 0.9363, 0.25], ["Te", "8f", 0, 0.3665, 0.5696]], "relaxed_in": "r²SCAN+rVV10", "starting_structure": "a calculated one from the Open Quantum Materials Database"}, "values": {"mean_charges_e": {"Rb": 0.8, "La": 1.75, "Zn": 0.51, "Te": -1.02}, "mean_basin_volumes_Å3": {"Rb": 29.6, "La": 23.1, "Zn": 17.2, "Te": 49.2}}, "ground_state": {"method": "r²SCAN+rVV10", "program": "our DFT code", "energy_above_hull_meV_per_atom": 14, "magnetic_order": "none"}, "run_times": {"this_property": ["Our DFT code, r²SCAN+rVV10 single point with Bader charges (12 atoms, 96 k-points): 64 s on 4 vCPUs (Intel Xeon)."]}}